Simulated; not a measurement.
{"material": "amorphous SiO₂/largely crystalline HfO₂ with an oxide layer of 50% Ba and 50% Sc", "family": "dipole layers between amorphous silica and largely crystalline hafnia", "design": {"dopant": "Sc", "codopant": "Ba", "share": 50}, "added_cations_1e14_per_cm2": {"Ba": 3.63, "Sc": 3.63}, "method": "Learned potentials made this structure. NEP89 quenched the two films, and PET-MAD relaxed them, and then, with every mass set to 25 u, melted the middle of the stack at 5000 K, held it at 3200 K for 4.5 ps, cooled it to 1400 K in 9 ps and then to 100 K, and relaxed it. r²SCAN at 500 eV (PAW, Γ point, dipole correction) then relaxed it for up to 12 steps, towards 0.12 eV/Å. Atoms tagged 0 stayed where the potentials put them, and those tagged 2 moved as one body. The undoped stacks' and crystalline oxides' values were calculated beforehand in the DFT code, with the same PAW files. A threshold shift is the vacuum step of a blank, which is the same stack with a layer of HfO₂, less this stack's.", "check_against_measurements": "This method missed its check: for six elements, differences between mean shifts were 0.32 V off, where 0.25 was allowed and predicting no change gives 0.44. That supports a large change's direction, and not its size. The other quantities are unchecked. No measured shift was compared for Ba. Measured with Sc alone, in other stacks: −0.05 V for a whole film of its oxide, with fixed charge taken out (Adachi et al., ECS Transactions 11(4), 157, 2007).", "limits": "There is no silicon channel, gate metal or fixed charge, and the layer was put at the interface by hand. The potentials have no explicit long-range electrostatics. PET-MAD's energies favour large dipoles more than r²SCAN's do, so it probably exaggerates differences between layers. The slab's free faces can set its gap. The melt's height is fixed by an assumed volume for each oxide, which the added thickness mostly repeats.", "note": "This is one small glass. Its step scatters from glass to glass by 0.6 to 1.2 V, depending on the layer, so only the mean of many is a prediction. A state's shares are as the DFT code divides it among the atoms, and another division would give other shares.", "zero_of_the_shifts": "The blank only adds HfO₂ to HfO₂, which should shift nothing, yet its vacuum step lies 0.26 ± 0.05 V from that of the stack with no layer, for an unknown cause. So the zero of these shifts is unsure by about that much, and those from the blank were mostly more negative than the measured ones.", "threshold_shift_of_all_cells_V": {"mean": -0.88, "standard_error": 0.081, "cells": 128, "mean_from_the_stack_with_no_layer": -0.615}, "r2SCAN": {"vacuum_step_hafnia_less_silica_eV": 0.08, "slab_gap_eV": 3.446, "highest_filled_state_shares": {"O": 0.95, "Si": 0.01, "Hf": 0.01, "Ba": 0.02, "Sc": 0.02}, "lowest_empty_state_shares": {"O": 0.54, "Si": 0.09, "Hf": 0.04, "Ba": 0.18, "Sc": 0.15}, "threshold_shift_V": -1.056, "largest_force_left_eV_per_angstrom": 0.408, "dopants": {"Ba": {"effective_coordination_number": 5.2, "oxygen_bond_angstrom": 2.67, "share_of_its_oxygens_on_Si": 0.21, "share_of_its_oxygens_on_Hf": 0.68}, "Sc": {"effective_coordination_number": 4.09, "oxygen_bond_angstrom": 2.001, "share_of_its_oxygens_on_Si": 0.33, "share_of_its_oxygens_on_Hf": 0.47}}, "Si_O_Si_bridges": 46, "oxygens_on_one_Si": 4, "O_O_bonds": 0}, "structure_from_the_learned_potentials": {"cell_angstrom": [10.5, 10.5, 29.0], "elements": "O O O O O O Si O Si Si Si O O O O O Si Si Si O O O O O O Si Si Si O O O Si O O O O Si O O O O Si O O O O Si Si O O Si Si O O Si O O O O O Si Si Si Si O O O Si O O O Si O O Hf O O Hf O Hf O O O Hf O Hf O O O O Hf O Hf Hf Hf Hf O O O O O O Hf O O O Hf O Hf O O O O Hf O O Hf Hf O O O Hf O O Hf O Hf O O O Hf Hf O O O Hf Hf O O O O Hf O O O Ba O O O O Sc Sc O O Sc Ba Ba O Sc Ba O O", "tags": "101110011011010001010010011000100001011110010000100011110011111001010101211122122221221112212111211211222111121122221212211221122111221221112221111111111111111111", "positions_angstrom": [[7.777, 2.661, 9.549], [5.072, 6.774, 6.321], [5.672, 5.996, 9.712], [6.126, 7.996, 13.434], [1.42, 8.248, 11.716], [7.881, 7.636, 5.984], [1.552, 8.604, 6.326], [5.873, 8.484, 10.73], [4.1, 5.598, 9.663], [4.148, 9.952, 6.159], [8.397, 0.239, 11.533], [3.434, 6.806, 10.555], [2.979, 3.093, 6.228], [3.532, 2.161, 12.295], [3.766, 5.393, 8.051], [9.77, 1.144, 8.416], [4.413, 2.364, 6.46], [5.94, 9.07, 12.262], [8.202, 1.289, 8.819], [3.897, 4.174, 10.446], [1.189, 4.68, 7.81], [5.832, 3.13, 6.152], [1.96, 0.266, 11.971], [2.469, 7.542, 7.191], [9.342, 5.638, 5.263], [0.717, 5.107, 11.464], [3.574, 0.594, 11.717], [9.357, 4.074, 5.709], [6.7, 7.83, 8.176], [0.802, 9.751, 7.19], [1.116, 5.907, 10.026], [0.252, 5.694, 8.671], [4.373, 0.968, 5.612], [9.897, 6.681, 7.671], [2.63, 5.498, 5.728], [7.942, 6.962, 10.407], [3.447, 0.871, 8.613], [8.33, 1.837, 11.93], [0.796, 9.822, 9.731], [5.855, 2.607, 11.383], [9.79, 5.798, 11.907], [7.42, 2.819, 6.432], [1.883, 1.278, 8.43], [1.846, 5.743, 12.433], [0.444, 3.66, 5.622], [4.423, 2.023, 8.048], [1.805, 4.212, 6.353], [0.62, 0.262, 8.429], [7.276, 10.011, 12.414], [3.784, 10.035, 7.751], [9.432, 7.019, 6.13], [6.34, 7.835, 6.598], [4.638, 10.119, 12.436], [9.439, 4.995, 9.446], [6.526, 7.373, 9.729], [0.669, 3.52, 11.574], [8.34, 2.939, 5.023], [7.462, 1.465, 7.365], [3.484, 7.481, 13.182], [3.828, 0.58, 10.146], [4.517, 3.45, 11.77], [8.674, 5.564, 10.75], [2.577, 7.107, 11.925], [3.541, 6.37, 6.776], [8.438, 3.956, 7.108], [7.962, 0.119, 9.937], [2.795, 9.296, 5.454], [7.412, 2.91, 11.088], [5.598, 9.187, 6.034], [9.856, 10.076, 11.806], [0.24, 7.899, 5.587], [0.854, 9.687, 11.325], [7.804, 3.146, 21.958], [3.555, 10.154, 18.27], [2.268, 6.671, 19.833], [9.764, 1.264, 16.637], [7.803, 10.147, 21.959], [3.965, 1.392, 22.456], [10.408, 1.067, 14.048], [1.3, 6.642, 23.551], [7.848, 1.394, 23.916], [10.332, 6.644, 22.157], [10.331, 3.143, 22.159], [7.538, 3.18, 19.814], [2.595, 4.892, 23.927], [1.3, 3.142, 23.551], [1.147, 8.391, 19.923], [3.604, 6.618, 18.323], [8.938, 1.426, 20.249], [7.847, 4.894, 23.914], [6.555, 3.141, 23.545], [3.669, 8.401, 20.266], [9.217, 4.893, 22.443], [2.306, 3.143, 19.809], [4.98, 4.952, 18.725], [7.491, 10.13, 19.867], [0.154, 1.392, 23.971], [8.873, 3.327, 18.292], [8.769, 10.012, 18.361], [5.408, 1.391, 23.977], [3.628, 3.275, 18.257], [6.445, 1.443, 20.0], [1.301, 10.141, 23.551], [0.153, 4.893, 23.973], [2.554, 6.645, 21.969], [6.137, 6.626, 18.296], [10.208, 4.919, 18.777], [1.183, 4.91, 20.161], [4.997, 1.501, 18.523], [10.33, 10.142, 22.16], [1.382, 3.358, 14.5], [3.715, 1.436, 20.217], [5.078, 10.142, 22.164], [6.554, 6.641, 23.544], [2.595, 1.395, 23.928], [5.407, 8.391, 23.976], [4.948, 8.33, 18.586], [9.218, 1.392, 22.444], [1.191, 1.414, 20.051], [2.552, 3.146, 21.968], [7.805, 6.646, 21.958], [7.568, 6.678, 19.842], [3.717, 4.903, 20.313], [2.595, 8.394, 23.925], [3.967, 8.392, 22.454], [8.954, 8.342, 20.28], [10.14, 8.393, 18.436], [5.407, 4.892, 23.976], [7.847, 8.393, 23.913], [8.954, 4.912, 20.349], [2.236, 10.158, 19.808], [10.166, 1.441, 18.588], [0.153, 8.391, 23.973], [5.078, 3.142, 22.164], [8.911, 6.581, 18.314], [6.554, 10.141, 23.546], [9.218, 8.392, 22.443], [10.021, 8.634, 16.346], [6.425, 4.917, 20.153], [6.408, 8.379, 20.081], [5.079, 6.641, 22.162], [3.965, 4.892, 22.455], [2.552, 10.148, 21.969], [0.85, 3.212, 18.268], [6.119, 3.267, 18.252], [7.424, 9.351, 16.097], [4.765, 4.451, 12.978], [4.86, 8.524, 16.505], [0.913, 6.542, 18.161], [0.842, 10.209, 18.204], [3.847, 10.159, 16.269], [4.973, 6.327, 13.81], [4.874, 1.31, 16.452], [4.388, 5.737, 15.491], [0.336, 10.383, 15.677], [2.288, 7.16, 15.872], [9.521, 3.186, 15.3], [2.19, 9.84, 15.348], [1.158, 2.19, 13.021], [3.704, 3.357, 15.414], [6.101, 10.131, 18.299], [7.672, 4.462, 11.422]]}, "structure_after_r2SCAN": {"cell_angstrom": [10.5, 10.5, 29.0], "elements": "O O O O O O Si O Si Si Si O O O O O Si Si Si O O O O O O Si Si Si O O O Si O O O O Si O O O O Si O O O O Si Si O O Si Si O O Si O O O O O Si Si Si Si O O O Si O O O Si O O Hf O O Hf O Hf O O O Hf O Hf O O O O Hf O Hf Hf Hf Hf O O O O O O Hf O O O Hf O Hf O O O O Hf O O Hf Hf O O O Hf O O Hf O Hf O O O Hf Hf O O O Hf Hf O O O O Hf O O O Ba O O O O Sc Sc O O Sc Ba Ba O Sc Ba O O", "tags": "101110011011010001010010011000100001011110010000100011110011111001010101211122122221221112212111211211222111121122221212211221122111221221112221111111111111111111", "positions_angstrom": [[7.7, 2.677, 9.486], [5.072, 6.774, 6.321], [5.697, 6.014, 9.719], [6.161, 8.025, 13.377], [1.411, 8.263, 11.734], [7.881, 7.636, 5.984], [1.552, 8.604, 6.326], [5.924, 8.525, 10.707], [4.122, 5.63, 9.65], [4.148, 9.952, 6.159], [8.404, 0.285, 11.545], [3.447, 6.891, 10.457], [2.979, 3.093, 6.228], [3.526, 2.211, 12.251], [3.766, 5.393, 8.051], [9.77, 1.144, 8.416], [4.413, 2.364, 6.46], [5.934, 9.131, 12.232], [8.202, 1.289, 8.819], [3.896, 4.239, 10.46], [1.189, 4.68, 7.81], [5.832, 3.13, 6.152], [1.94, 0.279, 11.917], [2.469, 7.542, 7.191], [9.342, 5.638, 5.263], [0.807, 5.045, 11.407], [3.543, 0.649, 11.696], [9.357, 4.074, 5.709], [6.7, 7.83, 8.176], [0.802, 9.751, 7.19], [1.08, 6.011, 10.008], [0.252, 5.694, 8.671], [4.373, 0.968, 5.612], [9.897, 6.681, 7.671], [2.63, 5.498, 5.728], [7.988, 6.958, 10.408], [3.447, 0.871, 8.613], [8.27, 1.895, 11.85], [0.789, 9.801, 9.712], [5.82, 2.713, 11.427], [9.84, 5.664, 11.904], [7.42, 2.819, 6.432], [1.883, 1.278, 8.43], [1.943, 5.741, 12.334], [0.444, 3.66, 5.622], [4.423, 2.023, 8.048], [1.805, 4.212, 6.353], [0.62, 0.262, 8.429], [7.259, 10.082, 12.432], [3.784, 10.035, 7.751], [9.432, 7.019, 6.13], [6.34, 7.835, 6.598], [4.612, 10.153, 12.411], [9.442, 4.97, 9.41], [6.564, 7.381, 9.736], [0.891, 3.48, 11.207], [8.34, 2.939, 5.023], [7.462, 1.465, 7.365], [3.506, 7.538, 13.096], [3.845, 0.595, 10.135], [4.471, 3.537, 11.818], [8.72, 5.549, 10.726], [2.598, 7.135, 11.837], [3.541, 6.37, 6.776], [8.438, 3.956, 7.108], [7.963, 0.135, 9.945], [2.795, 9.296, 5.454], [7.348, 2.948, 11.018], [5.598, 9.187, 6.034], [9.824, 10.027, 11.774], [0.24, 7.899, 5.587], [0.839, 9.696, 11.307], [7.838, 4.472, 21.334], [3.478, 11.432, 17.589], [2.334, 7.965, 19.259], [9.808, 2.608, 16.138], [7.838, 11.473, 21.335], [4.0, 2.718, 21.832], [10.055, 1.442, 13.639], [1.334, 7.967, 22.927], [7.882, 2.72, 23.292], [10.366, 7.969, 21.533], [10.365, 4.469, 21.535], [7.534, 4.523, 19.192], [2.629, 6.218, 23.303], [1.335, 4.467, 22.927], [1.216, 9.702, 19.371], [3.642, 8.013, 17.718], [8.981, 2.637, 19.569], [7.882, 6.219, 23.29], [6.589, 4.466, 22.921], [3.719, 9.763, 19.658], [9.252, 6.218, 21.819], [2.371, 4.513, 19.258], [4.985, 6.272, 17.861], [7.549, 11.425, 19.158], [0.188, 2.717, 23.347], [8.954, 4.651, 17.753], [8.65, 10.964, 17.537], [5.442, 2.716, 23.352], [3.68, 4.567, 17.725], [6.508, 2.763, 19.379], [1.335, 11.466, 22.927], [0.188, 6.218, 23.349], [2.588, 7.971, 21.345], [6.213, 8.052, 17.555], [10.246, 6.253, 18.191], [1.18, 6.215, 19.612], [5.051, 2.839, 17.925], [10.364, 11.467, 21.536], [0.766, 3.932, 13.925], [3.765, 2.712, 19.609], [5.113, 11.467, 21.54], [6.588, 7.966, 22.92], [2.629, 2.721, 23.304], [5.441, 9.716, 23.352], [4.949, 9.727, 17.975], [9.252, 2.718, 21.82], [1.254, 2.8, 19.451], [2.587, 4.472, 21.344], [7.839, 7.971, 21.334], [7.566, 7.998, 19.228], [3.749, 6.256, 19.631], [2.63, 9.72, 23.301], [4.001, 9.717, 21.83], [8.996, 9.641, 19.694], [10.214, 9.659, 17.939], [5.442, 6.217, 23.352], [7.881, 9.719, 23.289], [8.957, 6.274, 19.736], [2.264, 11.5, 19.22], [10.257, 2.934, 18.009], [0.187, 9.716, 23.349], [5.113, 4.467, 21.54], [8.915, 7.891, 17.663], [6.589, 11.466, 22.922], [9.252, 9.717, 21.819], [10.413, 9.602, 15.843], [6.432, 6.271, 19.382], [6.43, 9.709, 19.45], [5.113, 7.966, 21.538], [4.0, 6.217, 21.831], [2.587, 11.473, 21.345], [0.976, 4.605, 17.614], [6.186, 4.548, 17.59], [7.551, 9.305, 15.634], [4.668, 4.583, 13.005], [4.774, 9.802, 15.825], [0.988, 7.808, 17.626], [0.76, 11.542, 17.698], [3.929, 11.573, 15.618], [4.982, 6.44, 13.844], [4.724, 2.782, 15.88], [4.53, 6.409, 15.664], [0.268, 11.527, 15.452], [2.441, 8.519, 15.445], [8.87, 3.749, 14.281], [2.174, 11.823, 14.671], [1.158, 2.324, 12.961], [2.686, 4.368, 15.391], [6.042, 11.482, 17.673], [7.674, 4.482, 11.391]]}, "run_times": ["melt and quench of 2 cells with the learned potential PET-MAD, 64 runs (162 atoms): 1,989 to 7,762 s each on 4 vCPUs (AMD EPYC, Intel Xeon).", "r²SCAN relaxation, 128 runs (162 atoms): 109 to 644 s each on 16 vCPUs (AMD EPYC, Intel Xeon).", "HSE06 single point, 4 runs (162 atoms): 524 to 730 s each on 16 vCPUs (AMD EPYC)."]}